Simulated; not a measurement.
{"formula": "Pb3GeBr8", "space_group": "R-3m", "property": "refractive index and optical absorption", "method": {"name": "r²SCAN+rVV10 by independent particles, moved to HSE06's gap, without excitons, local fields, phonons or spin–orbit coupling", "program": "dft", "known_error": "In our tests on 54 crystals with direct gaps over 1.2 eV, it missed the refractive index measured below the gap by 3% on average, while Abbe numbers were about a quarter too high, and absorption near the edge was often only half the measured."}, "notes": ["Local fields would lower the index and the absorption most for light polarised perpendicular to its layers. In our tests on four layered semiconductors, that index less the one within the layers was 0.2 to 0.6 too high, so a large birefringence may be half the real one, and a small one many times too small or of the wrong sign. If p, d or f levels of Pb form a band edge, spin–orbit coupling mixes them, which can brighten a weak or forbidden transition, though not one that parity forbids, and can shrink the spread between polarisations.", "The onsets share the error of HSE06's gap. In our tests on 150 semiconductors to which it gave 1 to 4 eV, HSE06 missed the measured gap by 0.3 eV on average, and was up to about 1 eV too narrow in ionic ones.", "In our tests on five halides of Tl or Pb, HSE06's gap with the coupling was 0.4 to 1.0 eV narrower than the measured one.", "The remaining notes are on the crystal's structure and ground state.", "Without spin–orbit coupling, the gap in r²SCAN+rVV10 of a halide of Tl or Pb is typically about 10% too narrow."], "caution": "Some of these results are doubtful; see the notes after them.", "structure": {"cell": {"a": 4.279, "c": 76.1}, "sites": [["Pb", "3a", 0, 0, 0], ["Pb", "6c", 0, 0, 0.0853], ["Ge", "3b", 0, 0, 0.5], ["Br", "6c", 0, 0, 0.1859], ["Br", "6c", 0, 0, 0.271], ["Br", "6c", 0, 0, 0.3563], ["Br", "6c", 0, 0, 0.4415]], "relaxed_in": "r²SCAN+rVV10", "starting_structure": "a calculated one, made by putting other elements into a structure from the Materials Project or the Crystallography Open Database and relaxing it with the learned potential PET-OMat"}, "values": {"refractive_index_at_long_wavelengths": 2.25, "electronic_permittivity": 5.05, "refractive_index_at_589_nm": 2.37, "refractive_index_at_589_nm_by_polarisation": {"across c": 2.39, "along c": 2.31}, "birefringence_at_long_wavelengths": 0.075, "birefringence_at_589_nm": 0.087, "abbe_number": 14, "onset_of_direct_absorption_at_1_per_μm_eV": 3.55, "onset_above_band_gap_eV": 0.82, "onset_of_direct_absorption_at_10_per_μm_eV": 4.21, "direct_absorption_at_589_nm_per_μm": 0, "efficiency_of_an_ideal_solar_cell_0.5_μm_thick_by_direct_absorption_percent": 1.8}, "ground_state": {"method": "r²SCAN+rVV10", "program": "dft", "energy_above_hull_meV_per_atom": 49, "magnetic_order": "none"}, "notes_on_the_results": {"notes": ["Every transition is moved up by 0.55 eV, which makes the least direct gap 2.87 eV, as in HSE06. The band gap in HSE06 is 2.72 eV, and without phonons nothing is absorbed between the two.", "The transition across r²SCAN+rVV10's least direct gap, at Γ, is weak: its Kane energy 2|p|²/m is 0.17 eV, as a mean over polarisations (0.00 across c and 0.51 along c). The first transition at that point whose mean Kane energy is 1 eV or more lies 1.28 eV higher.", "Direct absorption that is under 1 per μm, but can still matter in a thick piece, begins at the least direct gap of 2.87 eV.", "Some polarisation reaches 1 per μm at 3.28 eV, and at 3.68 eV all of them do, a spread of 0.40 eV. By axis, it is first reached at 3.68 eV across c and 3.28 eV along c.", "Up to 10 eV, the mean ε₂, smoothed by 0.1 eV, has peaks of 14 at 5.8 eV and 1.4 at 8.7 eV.", "Sunlight (AM1.5G) offers 3.8 mA/cm² above the band gap of 2.72 eV, of which a film 500 nm thick on a mirror, with no reflection at its front, absorbs 0.8 by direct transitions. With only the radiative loss of a perfect absorber with that gap, a film's efficiency would be 1.8%.", "Spin–orbit coupling, which is left out, narrows the least direct gap by 0.10 eV, and may move the onsets by as much."]}, "run_times": {"this_property": ["HSE06 single point with band energies (12 atoms, 49 k-points, bands at 2 k-points): 30 s on 16 vCPUs (Intel Xeon).", "r²SCAN+rVV10 single point with independent-particle optics (12 atoms, 49 k-points, 126 bands, k·p interpolation between the k-points): 26 s on 4 vCPUs (AMD EPYC).", "r²SCAN+rVV10 single point with independent-particle optics (12 atoms, 49 k-points, 1 k-point for the optics, 25 empty bands): 36 s on 4 vCPUs (Intel Xeon).", "Together these used 12 vCPU-minutes."]}}